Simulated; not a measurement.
{"formula": "Mo2BC", "space_group": "Cmcm", "property": "sound speeds, the Debye temperature, and rough estimates of the thermal conductivity", "method": {"name": "Christoffel's equation for sound, starting from the crystal as relaxed in r²SCAN", "program": "VASP 6.6.1", "run_in": "r²SCAN", "by_quantity": ["Debye temperature, longitudinal speed of sound, transverse speed of sound: r²SCAN, from the elastic constants"], "in_general": "The elastic constants, from strained cells in the ground state's own method, give the speeds and the Debye temperature. Cahill's model gives the conductivity of a glass, and Slack's formula a rough one for the crystal, with no scattering calculated and the anharmonicity guessed from Poisson's ratio. In our test on 51 measured crystals, with r²SCAN's elastic constants, Slack's was typically off by a factor of 2.6, either way. The ground state's own program gives the stresses. Our own scripts fit the elastic constants to them, and apply the published formulas."}, "structure": {"cell": {"a": 3.096, "b": 17.412, "c": 3.067}, "sites": [["Mo", "4c", 0, 0.0717, 0.25], ["Mo", "4c", 0, 0.3154, 0.25], ["B", "4c", 0, 0.4716, 0.25], ["C", "4c", 0, 0.1914, 0.25]], "relaxed_in": "r²SCAN", "starting_structure": "a calculated one from the Materials Project"}, "values": {"longitudinal_sound_speed_of_a_polycrystal_in_km/s": 8.3, "shear_sound_speed_of_a_polycrystal_in_km/s": 4.76, "Debye_mean_of_the_sound_speeds_in_km/s": 5.27, "highest_sound_speed_in_any_direction_in_km/s": 8.76, "lowest_sound_speed_in_any_direction_in_km/s": 4.5, "acoustic_impedance_of_a_polycrystal_in_MRayl": 71.6, "Debye_temperature_from_the_elastic_constants_in_K": 721, "least_lattice_thermal_conductivity_at_300_K_by_Cahill's_model_in_W/(m_K)": 1.51, "lattice_thermal_conductivity_at_300_K_by_Slack's_formula_in_W/(m_K)": null}, "notes_on_the_results": {"notes": ["Sound, from the elastic constants by VASP's r²SCAN: in a polycrystal 8.30 km/s lengthwise and 4.76 in shear, from a bulk modulus of 333 GPa, a shear modulus of 195 GPa and a density of 8.62 g/cm³. Its acoustic impedance is 71.6 MRayl.", "The three waves' speeds in km/s are 8.05, 5.54 and 4.61 along a; 8.21, 4.61 and 4.54 along b; 8.24, 5.54 and 4.54 along c. Over all directions they range from 4.50 to 8.76.", "Debye temperature: 721 K, from a mean speed of 5.27 km/s, which is over the single crystal's directions and weights the slowest waves most.", "Cahill's model gives 1.51 W/(m K) at 300 K for the conductivity that its lattice would have as a glass, which is roughly the least that it could have.", "In r²SCAN it is a metal, whose electrons carry and scatter heat, so Slack's estimate is left out."]}, "run_times": {"this_calculation": ["The learned potential PET-OMat, finite-difference Hessian to precondition DFT's relaxation, 6 runs (8 atoms): 9 to 10 s each on 4 vCPUs (AMD EPYC), summing to 55 s.", "VASP, r²SCAN relaxation in a fixed cell for the elastic constants, 6 runs (8 atoms, 22×22×22 k-mesh): from 1.9 h (4 steps) to 3.9 h (5 steps) on 32 vCPUs, summing to 18 h.", "Together these used 587 vCPU-hours."]}}